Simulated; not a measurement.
{"material": "amorphous SiO₂/largely crystalline HfO₂ with an oxide layer of 75% Mo and 25% La", "family": "dipole layers between amorphous silica and largely crystalline hafnia", "design": {"dopant": "Mo", "codopant": "La", "share": 25}, "added_cations_1e14_per_cm2": {"La": 1.81, "Mo": 5.44}, "method": "Learned potentials made this structure. NEP89 quenched the two films, and PET-MAD relaxed them, and then, with every mass set to 25 u, melted the middle of the stack at 5000 K, held it at 3200 K for 4.5 ps, cooled it to 1400 K in 9 ps and then to 100 K, and relaxed it. r²SCAN at 500 eV (PAW, Γ point, dipole correction) then relaxed it for up to 12 steps, towards 0.12 eV/Å. Atoms tagged 0 stayed where the potentials put them, and those tagged 2 moved as one body. The undoped stacks' and crystalline oxides' values were calculated beforehand in the DFT code, with the same PAW files. A threshold shift is the vacuum step of a blank, which is the same stack with a layer of HfO₂, less this stack's.", "check_against_measurements": "This method missed its check: for six elements, differences between mean shifts were 0.32 V off, where 0.25 was allowed and predicting no change gives 0.44. That supports a large change's direction, and not its size. The other quantities are unchecked. No measured shift was compared for Mo.", "limits": "There is no silicon channel, gate metal or fixed charge, and the layer was put at the interface by hand. The potentials have no explicit long-range electrostatics. PET-MAD's energies favour large dipoles more than r²SCAN's do, so it probably exaggerates differences between layers. The slab's free faces can set its gap. The melt's height is fixed by an assumed volume for each oxide, which the added thickness mostly repeats.", "note": "This is one small glass. Its step scatters from glass to glass by 0.6 to 1.2 V, depending on the layer, so only the mean of many is a prediction. A state's shares are as the DFT code divides it among the atoms, and another division would give other shares.", "zero_of_the_shifts": "The blank only adds HfO₂ to HfO₂, which should shift nothing, yet its vacuum step lies 0.26 ± 0.05 V from that of the stack with no layer, for an unknown cause. So the zero of these shifts is unsure by about that much, and those from the blank were mostly more negative than the measured ones.", "threshold_shift_of_all_cells_V": {"mean": -0.326, "standard_error": 0.084, "cells": 125, "mean_from_the_stack_with_no_layer": -0.053}, "r2SCAN": {"vacuum_step_hafnia_less_silica_eV": -2.689, "slab_gap_eV": 1.239, "highest_filled_state_shares": {"Si": 0.06, "O": 0.94, "Hf": 0.0, "Mo": 0.0, "La": 0.0}, "lowest_empty_state_shares": {"Si": 0.0, "O": 0.37, "Hf": 0.02, "Mo": 0.59, "La": 0.01}, "threshold_shift_V": 1.422, "largest_force_left_eV_per_angstrom": 0.082, "dopants": {"La": {"effective_coordination_number": 5.68, "oxygen_bond_angstrom": 2.431, "share_of_its_oxygens_on_Si": 0.15, "share_of_its_oxygens_on_Hf": 0.46}, "Mo": {"effective_coordination_number": 4.13, "oxygen_bond_angstrom": 1.794, "share_of_its_oxygens_on_Si": 0.08, "share_of_its_oxygens_on_Hf": 0.5}}, "Si_O_Si_bridges": 46, "oxygens_on_one_Si": 5, "O_O_bonds": 0}, "structure_from_the_learned_potentials": {"cell_angstrom": [10.5, 10.5, 31.0], "elements": "Si O Si O O O O O O Si O O Si O O O Si O O O Si O O O Si O O O O O Si O Si Si Si Si Si Si O O O O O Si Si O O O Si O O Si O Si Si O O Si O Si O O O O Si O O O O O Si O O O O Hf O O O O Hf O O Hf O Hf Hf O O O O O Hf O Hf O Hf O Hf Hf Hf O Hf O Hf O Hf O Hf O O Hf O O Hf O Hf O O O O O O Hf Hf Hf Hf O O O O Hf O O O O O O O O O Hf O O O Mo O O O O O O O O O O O O La Mo O Mo Mo O O Mo O Mo O La O O O", "tags": "11010110011110111000000011111010111100011100100100101001100110111001000112222112122212121111211211121212221122211211221112111221122222221111221211111111111111111111111111111", "positions_angstrom": [[1.052, 5.959, 12.775], [3.718, 3.69, 12.251], [9.562, 9.841, 6.749], [0.002, 9.552, 11.678], [8.583, 8.67, 6.141], [9.68, 3.962, 10.37], [4.817, 2.161, 10.554], [3.155, 3.699, 8.305], [9.185, 4.072, 6.045], [3.815, 5.281, 11.804], [4.193, 10.357, 9.616], [9.291, 0.865, 10.267], [7.761, 7.257, 9.761], [2.905, 9.26, 8.037], [3.048, 9.056, 11.274], [6.598, 7.704, 10.772], [2.624, 9.564, 9.696], [1.441, 1.63, 7.74], [7.373, 2.01, 6.224], [2.531, 6.176, 7.754], [7.741, 3.559, 6.676], [5.068, 5.57, 8.034], [2.299, 7.861, 5.814], [6.284, 1.317, 8.496], [5.402, 0.84, 9.776], [1.518, 3.178, 10.083], [1.359, 8.348, 9.734], [5.16, 6.068, 12.25], [8.179, 1.15, 12.648], [8.574, 0.166, 7.766], [6.052, 7.456, 12.262], [7.752, 3.458, 8.331], [3.782, 9.553, 12.6], [8.17, 4.028, 9.793], [4.44, 2.224, 12.111], [7.917, 1.3, 10.989], [7.122, 0.737, 7.239], [2.515, 6.272, 6.137], [0.587, 4.054, 7.76], [2.961, 8.977, 13.902], [0.66, 4.409, 12.464], [3.559, 5.48, 10.208], [2.121, 0.061, 5.836], [1.067, 1.28, 6.171], [0.152, 8.175, 10.753], [4.037, 5.784, 5.66], [10.129, 0.573, 5.837], [1.567, 0.36, 10.044], [3.575, 5.255, 8.589], [0.416, 9.106, 7.261], [7.769, 5.605, 9.79], [7.108, 8.424, 6.84], [0.299, 6.888, 11.725], [5.492, 5.781, 6.474], [1.964, 9.177, 6.711], [9.22, 7.863, 10.06], [6.648, 0.336, 10.752], [1.657, 3.068, 8.476], [7.347, 8.009, 8.4], [0.408, 3.361, 11.244], [7.344, 7.231, 13.209], [6.373, 9.893, 6.681], [5.233, 8.795, 12.719], [2.666, 6.036, 12.695], [0.254, 0.509, 10.97], [0.985, 2.749, 5.462], [1.237, 5.369, 5.589], [7.506, 2.874, 10.769], [6.233, 7.219, 6.208], [6.572, 4.59, 6.148], [0.334, 4.105, 6.159], [8.254, 3.295, 14.434], [7.52, 9.648, 21.202], [2.366, 8.242, 23.717], [0.602, 3.308, 25.532], [4.114, 7.128, 24.004], [5.86, 5.722, 23.518], [4.128, 9.574, 21.439], [0.625, 1.597, 21.832], [7.619, 0.502, 25.469], [5.724, 0.178, 21.509], [4.11, 3.312, 25.531], [0.609, 0.5, 25.475], [4.108, 1.877, 24.006], [3.554, 8.327, 16.704], [0.614, 7.125, 24.011], [0.761, 2.857, 20.162], [7.606, 3.311, 25.528], [0.645, 6.638, 14.228], [0.433, 9.628, 21.284], [0.707, 6.923, 21.902], [2.088, 6.505, 19.706], [9.357, 4.461, 25.106], [5.396, 6.511, 17.264], [7.401, 2.812, 20.042], [2.353, 0.465, 23.521], [0.888, 8.013, 19.972], [0.297, 8.13, 18.021], [4.101, 2.66, 19.894], [2.356, 4.46, 25.106], [9.317, 0.412, 21.332], [5.858, 2.993, 23.711], [9.348, 5.769, 21.49], [4.107, 5.752, 25.472], [0.604, 1.875, 24.004], [4.121, 8.56, 25.532], [5.985, 5.65, 21.363], [7.624, 5.474, 15.955], [5.859, 4.462, 25.1], [7.614, 8.561, 25.53], [5.865, 8.245, 23.709], [2.099, 7.824, 15.238], [8.12, 7.215, 17.83], [9.357, 5.721, 23.525], [2.304, 5.582, 21.403], [6.1, 8.929, 18.499], [9.367, 9.713, 25.102], [9.368, 8.243, 23.717], [5.546, 3.886, 20.544], [1.064, 9.243, 15.976], [7.892, 4.435, 21.2], [0.619, 8.558, 25.538], [0.302, 4.448, 21.24], [2.388, 0.103, 21.278], [7.663, 8.113, 19.854], [7.61, 1.877, 24.0], [5.867, 9.71, 25.101], [4.142, 6.395, 21.803], [4.029, 1.611, 21.8], [5.862, 0.468, 23.518], [7.605, 5.754, 25.478], [7.614, 7.128, 24.005], [4.111, 0.502, 25.474], [2.356, 2.989, 23.72], [9.363, 0.468, 23.514], [2.351, 5.717, 23.522], [2.629, 3.73, 20.804], [2.392, 3.084, 16.279], [4.385, 1.807, 17.95], [5.847, 1.427, 19.978], [0.608, 5.75, 25.483], [2.366, 9.711, 25.106], [7.618, 1.664, 21.864], [9.356, 2.995, 23.712], [0.366, 1.865, 11.915], [7.05, 5.812, 17.574], [7.576, 6.983, 21.88], [3.902, 0.748, 12.635], [4.991, 10.38, 16.507], [6.397, 6.565, 19.662], [9.346, 1.993, 19.965], [0.862, 3.955, 18.405], [0.259, 0.655, 17.6], [8.947, 9.721, 19.065], [7.223, 1.805, 17.93], [2.271, 9.438, 19.52], [6.452, 8.278, 15.62], [7.403, 4.319, 18.498], [8.691, 7.296, 14.819], [5.862, 1.596, 16.867], [8.862, 9.413, 16.11], [2.282, 4.418, 17.346], [9.914, 9.613, 17.48], [5.771, 2.49, 13.082], [5.721, 2.972, 15.854], [5.365, 8.519, 16.918], [2.206, 5.966, 16.426], [7.278, 2.007, 13.971], [9.431, 7.169, 20.056], [2.6, 0.102, 17.512], [7.046, 0.842, 15.295], [3.683, 4.246, 18.425], [2.303, 1.482, 19.678]]}, "structure_after_r2SCAN": {"cell_angstrom": [10.5, 10.5, 31.0], "elements": "Si O Si O O O O O O Si O O Si O O O Si O O O Si O O O Si O O O O O Si O Si Si Si Si Si Si O O O O O Si Si O O O Si O O Si O Si Si O O Si O Si O O O O Si O O O O O Si O O O O Hf O O O O Hf O O Hf O Hf Hf O O O O O Hf O Hf O Hf O Hf Hf Hf O Hf O Hf O Hf O Hf O O Hf O O Hf O Hf O O O O O O Hf Hf Hf Hf O O O O Hf O O O O O O O O O Hf O O O Mo O O O O O O O O O O O O La Mo O Mo Mo O O Mo O Mo O La O O O", "tags": "11010110011110111000000011111010111100011100100100101001100110111001000112222112122212121111211211121212221122211211221112111221122222221111221211111111111111111111111111111", "positions_angstrom": [[1.082, 5.973, 12.783], [3.738, 3.667, 12.264], [9.562, 9.841, 6.749], [-0.012, 9.582, 11.684], [8.583, 8.67, 6.141], [9.674, 3.971, 10.38], [4.844, 2.139, 10.563], [3.155, 3.699, 8.305], [9.185, 4.072, 6.045], [3.834, 5.256, 11.8], [4.209, 10.334, 9.635], [9.328, 0.88, 10.219], [7.735, 7.249, 9.758], [2.905, 9.26, 8.037], [3.066, 8.993, 11.249], [6.531, 7.686, 10.724], [2.624, 9.553, 9.688], [1.441, 1.63, 7.74], [7.373, 2.01, 6.224], [2.531, 6.176, 7.754], [7.741, 3.559, 6.676], [5.068, 5.57, 8.034], [2.299, 7.861, 5.814], [6.284, 1.317, 8.496], [5.414, 0.818, 9.772], [1.518, 3.18, 10.086], [1.318, 8.37, 9.732], [5.18, 6.031, 12.265], [8.223, 1.114, 12.594], [8.574, 0.166, 7.766], [6.049, 7.429, 12.229], [7.752, 3.458, 8.331], [3.803, 9.521, 12.556], [8.17, 4.031, 9.789], [4.434, 2.19, 12.106], [7.945, 1.287, 10.936], [7.122, 0.737, 7.239], [2.515, 6.272, 6.137], [0.587, 4.054, 7.76], [2.99, 8.943, 13.869], [0.667, 4.433, 12.459], [3.568, 5.467, 10.213], [2.121, 0.061, 5.836], [1.067, 1.28, 6.171], [0.128, 8.196, 10.765], [4.037, 5.784, 5.66], [10.129, 0.573, 5.837], [1.606, 0.369, 10.075], [3.575, 5.255, 8.589], [0.416, 9.106, 7.261], [7.757, 5.6, 9.8], [7.108, 8.424, 6.84], [0.317, 6.944, 11.782], [5.492, 5.781, 6.474], [1.964, 9.177, 6.711], [9.178, 7.857, 10.133], [6.678, 0.316, 10.73], [1.657, 3.068, 8.476], [7.347, 8.009, 8.4], [0.408, 3.376, 11.239], [7.378, 7.2, 13.122], [6.373, 9.893, 6.681], [5.253, 8.771, 12.714], [2.693, 6.024, 12.691], [0.272, 0.527, 10.963], [0.985, 2.749, 5.462], [1.237, 5.369, 5.589], [7.518, 2.862, 10.77], [6.233, 7.219, 6.208], [6.572, 4.59, 6.148], [0.334, 4.105, 6.159], [8.292, 3.43, 14.168], [7.701, 9.717, 21.08], [2.552, 8.287, 23.631], [0.788, 3.354, 25.446], [4.3, 7.173, 23.918], [6.046, 5.767, 23.432], [4.292, 9.647, 21.307], [0.822, 1.673, 21.741], [7.805, 0.547, 25.383], [5.906, 0.219, 21.425], [4.296, 3.358, 25.444], [0.795, 0.544, 25.389], [4.294, 1.922, 23.919], [3.67, 8.4, 16.644], [0.8, 7.17, 23.924], [0.948, 2.936, 20.072], [7.792, 3.356, 25.442], [0.709, 6.639, 14.259], [0.622, 9.693, 21.223], [0.875, 7.001, 21.814], [2.29, 6.633, 19.626], [9.543, 4.506, 25.019], [5.53, 6.614, 17.214], [7.593, 2.887, 19.963], [2.539, 0.51, 23.434], [1.037, 8.102, 19.833], [0.452, 8.081, 17.886], [4.295, 2.713, 19.844], [2.542, 4.505, 25.019], [9.5, 0.466, 21.221], [6.044, 3.038, 23.624], [9.526, 5.849, 21.399], [4.293, 5.797, 25.385], [0.79, 1.92, 23.917], [4.307, 8.605, 25.446], [6.175, 5.729, 21.265], [7.69, 5.515, 15.861], [6.045, 4.507, 25.013], [7.8, 8.606, 25.444], [6.051, 8.29, 23.622], [2.205, 7.811, 15.229], [8.284, 7.246, 17.707], [9.543, 5.766, 23.438], [2.483, 5.684, 21.298], [6.317, 9.022, 18.378], [9.553, 9.758, 25.015], [9.554, 8.288, 23.63], [5.727, 3.97, 20.451], [1.195, 9.302, 15.927], [8.072, 4.51, 21.126], [0.805, 8.603, 25.451], [0.484, 4.546, 21.097], [2.545, 0.168, 21.16], [7.859, 8.196, 19.71], [7.796, 1.922, 23.913], [6.053, 9.755, 25.014], [4.33, 6.472, 21.734], [4.209, 1.669, 21.729], [6.048, 0.513, 23.432], [7.791, 5.799, 25.391], [7.8, 7.173, 23.918], [4.297, 0.547, 25.387], [2.542, 3.034, 23.634], [9.549, 0.513, 23.428], [2.537, 5.762, 23.436], [2.82, 3.826, 20.718], [2.6, 2.886, 16.257], [4.622, 1.794, 17.956], [6.048, 1.512, 19.955], [0.794, 5.795, 25.396], [2.552, 9.756, 25.019], [7.829, 1.72, 21.792], [9.542, 3.04, 23.626], [0.36, 1.881, 11.916], [7.179, 5.868, 17.492], [7.762, 7.052, 21.803], [3.877, 0.715, 12.619], [5.151, 10.457, 16.398], [6.574, 6.65, 19.572], [9.542, 2.059, 19.884], [1.071, 3.998, 18.283], [0.419, 0.712, 17.48], [9.241, 9.734, 18.998], [7.399, 1.881, 17.926], [2.382, 9.558, 19.38], [6.552, 8.34, 15.512], [7.597, 4.403, 18.438], [8.746, 7.354, 14.704], [6.076, 1.662, 16.813], [9.013, 9.447, 16.029], [2.493, 4.332, 17.203], [10.147, 9.632, 17.333], [5.757, 2.396, 13.111], [5.861, 3.101, 15.918], [5.495, 8.592, 16.834], [2.463, 5.85, 16.242], [7.367, 2.06, 13.87], [9.596, 7.208, 19.947], [2.768, 0.282, 17.329], [7.274, 0.988, 15.303], [3.871, 4.245, 18.303], [2.483, 1.576, 19.589]]}, "run_times": ["melt and quench of 2 cells with the learned potential PET-MAD, 64 runs (173 atoms): 2,351 to 5,609 s each on 4 vCPUs (AMD EPYC, Intel Xeon).", "r²SCAN relaxation, 127 runs (173 atoms): 161 to 933 s each on 16 vCPUs (AMD EPYC, Intel Xeon).", "HSE06 single point, 4 runs (173 atoms): 524 to 1,061 s each on 16 vCPUs (AMD EPYC, Intel Xeon)."]}